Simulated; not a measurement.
{"formula": "Rb2CeAu2Se4", "space_group": "C2/m", "property": "relaxed structure and formation energy", "method": {"name": "r²SCAN+rVV10", "program": "dft", "known_error": "On compounds with a large volume per atom in our tests, it missed measured formation enthalpies by 0.06 eV per atom and volumes by 1.7% on average. Its competing phases and elements may have used any of our builds. Put on one zero, their energies agreed within 0.13 meV per atom in nine of ten, but about one magnetic run in fifty ended in another state."}, "notes": ["A learned potential took the relaxation's first steps, and DFT finished it. No distortion of lower symmetry was looked for, except any that an order of spins or orbitals brings, so the crystal may be unstable against one.", "The values with spin–orbit coupling rest on a further run, with no atom moved. All the others leave it out.", "The hull is built from a list of measured and predicted phases of these elements, in the same method. Most of those were relaxed by a learned potential and then loosely by DFT, which in a few left the potential's cell as it was.", "In our tests the cohesive energies of 22 transition metals missed by 0.4 eV per atom on average, and a compound carries its elements' errors in proportion.", "A label such as Se1 counts that element's sites, in the structure's order.", "The formation energy is relative to bcc Rb, fcc Ce, fcc Au and trigonal Se.", "Our list of phases has no other structure of this formula, so none was compared.", "r²SCAN leaves the 4f electron of trivalent Ce at the Fermi level, which can make an insulator a metal. A partly filled 4f shell has several states in r²SCAN, and a calculation can end in one that is up to 0.1 eV per atom above the lowest.", "Its two gaps alone don't show whether spin–orbit coupling has inverted the bands."], "caution": "Some of these results are doubtful; see the notes after them.", "structure": {"cell": {"a": 15.258, "b": 4.228, "c": 8.133, "beta": 109.18}, "sites": [["Rb", "4i", 0.1342, 0, 0.5747], ["Ce", "2a", 0, 0, 0], ["Au", "4i", 0.3258, 0, 0.0104], ["Se", "4i", 0.1952, 0, 0.1955], ["Se", "4i", 0.4891, 0, 0.24]], "relaxed_in": "r²SCAN+rVV10", "before_relaxation": {"source": "a calculated one from the Alexandria database", "space_group": "C2/m", "cell": {"a": 15.634, "b": 4.315, "c": 8.244, "beta": 108.97}, "sites": [["Rb", "4i", 0.1352, 0, 0.579], ["Ce", "2a", 0, 0, 0], ["Au", "4i", 0.3302, 0, 0.0055], ["Se", "4i", 0.1941, 0, 0.1891], ["Se", "4i", 0.4899, 0, 0.2374]]}}, "values": {"formation_energy_eV_per_atom": -1.151, "energy_above_hull_meV_per_atom": 53, "cohesive_energy_eV_per_atom": 3.87, "band_gap_eV": 0.18, "gap_is_direct": false, "least_direct_gap_eV": 0.27, "density_g_per_cm3": 6.84, "volume_Å3_per_atom": 27.53, "magnetic_order": "none", "formation_energy_with_spin_orbit_eV_per_atom": -1.147, "band_gap_with_spin_orbit_eV": 0.08, "least_direct_gap_with_spin_orbit_eV": 0.21, "dimensions_of_bonding": 3, "is_polar": false, "nearest_neighbours_Å": {"Au–Se": 2.58, "Ce–Se": 2.88, "Rb–Se": 3.4}, "neighbours": {"Rb": "7 Se at 3.40 to 3.58 Å", "Ce": "6 Se (2 at 2.88 and 4 at 2.92 Å) and 4 Au at 3.42 Å [CeSe₆ octahedron, angles 85 to 95°]", "Au": "4 Se (1 at 2.58, 2 at 2.65 and 1 at 2.87 Å), 2 Au at 3.10 Å and 2 Ce at 3.42 Å [AuSe₄ tetrahedron, uneven bonds]", "Se1": "3 Au (2 at 2.65 and 1 at 2.87 Å), 1 Ce at 2.88 Å and 3 Rb (2 at 3.40 and 1 at 3.50 Å)", "Se2": "1 Au at 2.58 Å, 2 Ce at 2.92 Å and 4 Rb (2 at 3.48 and 2 at 3.58 Å)"}, "shortest_distances_of_other_pairs_Å": {"Rb–Au": 3.78, "Rb–Rb": 3.87}, "lowest_mixture_of_other_formulas": [{"formula": "RbAuSe2", "space_group": "P4/mbm", "share_of_atoms": 0.444, "formation_energy_eV_per_atom": -0.691, "structure_is_by_analogy": true}, {"formula": "RbCeSe2", "space_group": "R-3m", "share_of_atoms": 0.444, "formation_energy_eV_per_atom": -2.017, "structure_is_from": "the Materials Project"}, {"formula": "Au", "share_of_atoms": 0.111}], "energy_above_that_mixture_meV_per_atom": 53}, "notes_on_the_results": {"notes": ["With a gap as narrow as this crystal's, r²SCAN+rVV10 can put the wrong valley lowest, as it does in Ge.", "Through its 6 Se, Ce shares edges with 2 Ce and 4 Au, and corners with 2 Au. Through its 4 Se, Au shares edges with 2 Ce and 2 Au, and corners with 1 Ce and 2 Au (Au–Se–Au 106°). That count leaves out Rb.", "No lower state came from starting with parallel or opposed spins. The first, coarse run had moments, which died in the relaxation.", "The band gap is indirect, from Γ to the zone-boundary point k = (0.5, 0.5, 0). The least direct gap lies at Γ. Here k is in the reciprocal axes of the conventional cell.", "In r²SCAN+rVV10, a gap as narrow as this crystal's is often half the real one, or less.", "Its Ce comes out tetravalent, with no moment, which is doubtful in a compound without N, O, F or Cl: in our tests Ce was trivalent in all 30 such compounds that had a gap and a measured structure, though most of their formulas ask for that. So the real crystal, if it exists, may have moments on Ce, and then a narrower gap or none, whatever the method's usual error."]}, "run_times": {"relaxation_and_ground_state": ["The learned potential PET-MAD, first guess at the structure, which DFT may not use (9 atoms): 12 s on 4 vCPUs (AMD EPYC).", "r²SCAN+rVV10 single point, 9 runs (9 atoms): from 16 s (80 k-points, light settings) to 45 s (80 k-points, spin-polarised, light settings) on 4 vCPUs (Intel Xeon), summing to 4.1 min.", "r²SCAN+rVV10 single point, 6 runs: from 10 s (9 atoms, 192 k-points) to 29 s (18 atoms, 48 k-points, spin-polarised, light settings) on 16 vCPUs (Intel Xeon), summing to 2.0 min.", "r²SCAN+rVV10 relaxation, 2 runs (9 atoms, 160 k-points, spin-polarised, 7 steps): 56 to 65 s each on 16 vCPUs (Intel Xeon).", "r²SCAN+rVV10 single point with band energies (9 atoms, 96 k-points, bands at 179 k-points): 20 s on 16 vCPUs (Intel Xeon).", "r²SCAN+rVV10 single point with band energies (9 atoms, 96 k-points, bands at 20 k-points): 47 s on 4 vCPUs (Intel Xeon).", "r²SCAN+rVV10+SOC single point with band energies, 2 runs (9 atoms, 60 k-points): 16 s (bands at 11 k-points) and 16 s (with a search for the band edges over many further k-points) on 16 vCPUs (Intel Xeon).", "Together these used 99 vCPU-minutes."]}}